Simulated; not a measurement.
{"formula": "NaP", "space_group": "P2_12_12_1", "property": "point defect", "of": {"defect": "S on P's site", "site": ["P", "4a", 0.1543, 0.1798, 0.1166]}, "method": {"name": "HSE06 supercell at one k-point, with the atoms held where r²SCAN left them after a search in PBEsol, and corrected for its size", "program": "VASP 6.6.1, with our DFT code for the band gap and the permittivities, and pydefect 0.10.1 for the correction"}, "notes": ["Charges from +1 to −1 were calculated, in a supercell of 64 atoms whose images lie 11.7 Å apart. There, at one mean-value k-point, away from Γ, VASP relaxed twelve defect structures with PBEsol, and then, with r²SCAN, the best at each charge that the defect held. A relaxation stops, often at its first step in the second functional, once it is predicted to gain under 4 meV more in the first or 8 meV in the second, and that gain is counted. One that runs out of steps may have up to 50 meV left. The size correction (after Kumagai and Oba) uses a static permittivity of 10.4 to 14.3 by axis. Of two sites it is on the one that is lowest at a charge of +1, by 0.03 eV in PBEsol. Its other charges were started only there, and on another site its levels may differ.", "Only the nearest neighbours are listed, so longer bonds may be left out.", "The remaining notes are on the crystal's structure and ground state.", "The gap in r²SCAN is typically 20 to 30% too narrow, by our tests."], "caution": "Some of these results are doubtful; see the notes after them.", "values": {"host_band_gap_eV": 1.55, "stable_charges": [1, 0, -1], "transition_levels": [{"charges": "+1/0", "above_valence_band_eV": 0.76, "below_conduction_band_eV": 0.8}, {"charges": "0/-1", "above_valence_band_eV": 0.96, "below_conduction_band_eV": 0.59}]}, "structure": {"cell": {"a": 5.605, "b": 6.02, "c": 10.084}, "sites": [["Na", "4a", 0.1149, 0.1125, 0.4185], ["Na", "4a", 0.1557, 0.3349, 0.7843], ["P", "4a", 0.1121, 0.5566, 0.5338], ["P", "4a", 0.1543, 0.1798, 0.1166]], "relaxed_in": "r²SCAN", "starting_structure": "a measured one from the Crystallography Open Database"}, "ground_state": {"method": "r²SCAN", "program": "our DFT code", "energy_above_hull_meV_per_atom": 0, "magnetic_order": "none"}, "notes_on_the_results": {"notes": ["VASP then ran HSE06 on three of the defect's structures and on the perfect cell, with the atoms held. Those are the states that were stable in r²SCAN or might become so, and the hybrid hasn't tested any other charge. The valence-band top is the perfect cell's highest level, moved by r²SCAN's step from its k-point to the true top, and the gap of 1.6 eV is HSE06's by our DFT code.", "As the Fermi level rises through the gap, the defect's charge goes from +1 to 0, then −1. (+1/0) lies 0.76 eV above the valence-band top and 0.80 eV below the conduction-band bottom. (0/−1) lies 0.96 eV above the valence-band top and 0.59 eV below the conduction-band bottom.", "Counting from the valence-band top, the study from r²SCAN's energies, in the same gap, has (+1/0) at 0.64 eV; (0/−1) at 1.02 eV.", "At a charge of +1, it has 2 P at 2.22 to 2.25 Å, where P had 2 P at 2.22 to 2.25 Å. At a charge of 0, with one unpaired electron and 50% of the atoms' spin on one P, it has 1 P at 2.18 Å, where P had 2 P at 2.22 to 2.25 Å (of which 1 P is now 3.22 Å away), and lies 0.6 Å off the site. At a charge of −1, it has 1 P at 2.20 Å and 1 Na at 2.65 Å, where P had 2 P at 2.22 to 2.25 Å (of which 1 P is now 3.57 Å away), and lies 0.9 Å off the site.", "The charge 0 is stable by only 0.10 eV, which is within this method's error, so it may not be stable at all.", "Another form of this crystal is 4 meV per atom lower, so this one may be unstable to a distortion that this supercell can't hold."], "on_the_method": {"known_error": "Twenty donors' levels were 0.13 eV from measured ones on average, but the eight deeper than 0.1 eV were 0.3 off and the worst 1.2."}}, "run_times": {"this_property": ["Our DFT code, r²SCAN single point (16 atoms, 36 k-points): 12 s on 4 vCPUs (AMD EPYC).", "Our DFT code, HSE06 single point (16 atoms, 75 k-points): 2.2 min on 16 vCPUs (AMD EPYC).", "Our DFT code, r²SCAN single point with band energies (16 atoms, 75 k-points, bands at 4 k-points): 16 s on 4 vCPUs (AMD EPYC).", "Our DFT code, r²SCAN DFPT Γ-point phonons, permittivity and Born charges with their ground state (16 atoms, 64 k-points, further k-points of its own for the field's response): 80 s on 16 vCPUs (AMD EPYC).", "pydefect, finite-size charge corrections, 13 runs: 2 to 3 s each on 4 vCPUs (AMD EPYC), summing to 32 s.", "Its runs, timed or not, include those on the perfect crystal, and the semilocal search for the defect's structures."]}}